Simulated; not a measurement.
{"formula": "VF4", "space_group": "Pmna", "property": "relaxed structure and formation energy", "method": {"name": "r²SCAN+U+rVV10 (U = 1 eV on V)", "program": "dft", "known_error": "On oxides and halides with a U in our tests, it missed measured formation enthalpies by 0.03 eV per atom and volumes by 2% on average; but in 131 F-rich crystals, r²SCAN+rVV10, mostly without a U, made every volume smaller than the measured one, by 6% on average. Its competing phases and elements may have used one too. Put on one zero, their energies agreed within 0.13 meV per atom in nine of ten, but about one magnetic run in fifty ended in another state."}, "notes": ["The hull is built from a list of measured and predicted phases of these elements, in the same method. Most of those were relaxed by a learned potential and then loosely by DFT, which in a few left the potential's cell as it was.", "The energies of the metals with a U, and of O₂, F₂ and Cl₂, each have a shift that is fitted to measured formation enthalpies.", "In our tests on fluorides of Cr and Co, the method favoured the metal's higher valence by about 0.2 eV per metal atom, which bears on the energy above the hull.", "A label such as F1 counts that element's sites, in the structure's order.", "The formation energy is relative to V's fitted energy and F₂'s fitted energy.", "In our tests on five chlorides and bromides, the gap in r²SCAN with a U was up to 1.5 eV too narrow. We have tested no fluoride, whose gap may be several eV too narrow.", "r²SCAN+U+rVV10 can choose the wrong magnetic order, or give one to a crystal that really has none.", "A U can give moments to a compound with one d electron that really has none, as it does the metal SrVO₃, and VO₂, whose ions really pair."], "caution": "Some of these results are doubtful; see the notes after them.", "structure": {"cell": {"a": 5.511, "b": 4.808, "c": 4.572}, "sites": [["V", "2a", 0, 0, 0], ["F", "4g", 0.25, 0.1498, 0.25], ["F", "4h", 0, 0.3004, 0.7922]], "relaxed_in": "r²SCAN+U+rVV10 (U = 1 eV on V)", "before_relaxation": {"source": "a calculated one from the Materials Project", "space_group": "Pmna", "cell": {"a": 5.518, "b": 4.916, "c": 4.645}, "sites": [["V", "2a", 0, 0, 0], ["F", "4g", 0.25, 0.1422, 0.25], ["F", "4h", 0, 0.2991, 0.7993]]}}, "values": {"formation_energy_eV_per_atom": -2.971, "energy_above_hull_meV_per_atom": 11, "band_gap_eV": 2.06, "gap_is_direct": false, "least_direct_gap_eV": 2.11, "density_g_per_cm3": 3.48, "volume_Å3_per_atom": 12.11, "magnetic_order": "antiferromagnetic", "kind_of_order_is_decided_in_this_method": true, "net_moment_μB_per_formula_unit": 0.0, "dimensions_of_bonding": 2, "is_polar": false, "nearest_neighbours_Å": {"V–F": 1.73}, "neighbours": {"V": "6 F (2 at 1.73 and 4 at 1.93 Å) [VF₆ octahedron, uneven bonds]", "F1": "2 V at 1.93 Å (136° apart)", "F2": "1 V at 1.73 Å"}, "shortest_distances_of_other_pairs_Å": {"V–V": 3.58}, "lowest_mixture_of_other_formulas": [{"formula": "V2F7", "space_group": "Imma", "share_of_atoms": 0.6, "formation_energy_eV_per_atom": -3.058, "structure_is_from": "the Materials Project"}, {"formula": "VF5", "space_group": "Pnma", "share_of_atoms": 0.4, "formation_energy_eV_per_atom": -2.775, "structure_is_from": "the Materials Project"}], "energy_above_that_mixture_meV_per_atom": -26}, "measured": ["Measured on VF4 (P21/m): density 3.15 g/cm³.", "Measured on VF4 (hexagonal): density 3150 kg/m³.", "Measured on VF4 (hexagonal): formation enthalpy -1403.3 kJ/mol (298 K).", "Measured on VF4 (P21/c): formation enthalpy -335.4 kcal/mol, or -2.909 eV/atom (298 K).", "Measured on VF4 (P21/c): formation enthalpy -1344 kJ/mol (298 K).", "Measured on VF4 (P21/c): volume 12.83 Å³/atom (diffraction)."], "notes_on_the_results": {"notes": ["DFT reaches this structure both by itself and after a learned potential has taken the relaxation's first steps. No distortion of lower symmetry was looked for, except any that an order of spins or orbitals brings, so the crystal may be unstable against one.", "Through its 6 F, V shares corners with 4 V (V–F–V 136°).", "The strongest bonds, judged by their lengths, form layers, and the shortest contact between those is F–F at 2.70 Å.", "The crystal lies 11 meV per atom above another structure of this formula, a measured one (COD 1539645) in space group P2_1/c. That structure has a formation energy of −2.982 eV per atom and 12.0 Å³ per atom, and is listed with 10 atoms in its primitive cell. On its own mesh of k-points, that structure's gap is 2.1 eV in r²SCAN+U+rVV10 (a full calculation may find another magnetic order, and a gap that differs by about 1 eV).", "Occupations of the d shells' natural orbitals, out of 1 for each spin, with U = 1 eV on V: V, majority 0.98, 0.32, 0.23, 0.22, 0.21 and minority 0.29, 0.21, 0.18 × 2, 0.09.", "The electrons with a U may settle in several states, and this is the lowest that a search found in this cell.", "The band gap is indirect, from the zone-boundary point k = (0.5, 0.5, 0) to the zone-boundary point k = (0.5, 0.5, 0.5). The least direct gap lies at a point near k = (0.5, 0.4, 0.33). Here k is in the reciprocal axes of the conventional cell."]}, "run_times": {"relaxation_and_ground_state": ["r²SCAN+U+rVV10 single point, 18 runs: from 6 s (10 atoms, 72 k-points, light settings) to 33 s (10 atoms, 72 k-points, spin-polarised) on 4 vCPUs, summing to 4.1 min.", "r²SCAN+U+rVV10 single point, 2 runs (20 atoms, spin-polarised, light settings): 7 s (48 k-points) and 7 s (36 k-points) on 16 vCPUs (AMD EPYC).", "r²SCAN+U+rVV10 search for the lowest filling of the orbitals, 3 runs (10 atoms, spin-polarised, light settings): from 9 s to 30 s (both of those: 24 k-points) on 4 vCPUs (Intel Xeon), summing to 64 s.", "r²SCAN+U+rVV10 relaxation, 4 runs (10 atoms, spin-polarised): from 11 s (72 k-points, 2 steps) to 59 s (300 k-points, 6 steps) on 4 vCPUs (Intel Xeon 6975P-C), summing to 97 s.", "r²SCAN+U+rVV10 relaxation (10 atoms, 300 k-points, spin-polarised, 2 steps): 3 s on one H100 GPU.", "r²SCAN+U+rVV10 single point with band energies, 2 runs (10 atoms, 300 k-points, spin-polarised): 17 s (bands at 55 k-points) and 24 s (bands at 164 k-points) on 4 vCPUs.", "Together these used 34 vCPU-minutes and 3 s of an H100."]}}